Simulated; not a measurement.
{"step": "CH2CHCH2* → CH2CH* + CH2*", "face": "CoSi(100)", "about": "Part of a network of reactions for the thermal atomic layer deposition of CoSi on itself. The slab was cut from the crystal at rev-vdW-DF2's lattice (a = 4.419 Å), and is 7.5 Å thick, with its lowest 50% of atoms held and Co and Si outermost. In rev-vdW-DF2 it had the lowest surface energy, by only 1 to 3%, of 29 endings of 6 low-index faces that aren't polar, each in its smallest cell, at chemical potentials midway between those of the film's equilibria with its two neighbouring solids. In rev-vdW-DF2's tests of this slab with Cl, CO and an adatom, a finer k-mesh than the energies' moved an energy of adsorption by up to 0.008 eV (0.5%), a wider cell (where the site was the same) by 0.005 eV (0.3%), and more held layers by 0.01 eV (0.7%), where the percentages are of those energies' mean size. The clean slab has no moment in rev-vdW-DF2, but r²SCAN+rVV10 has a magnetic state that is 20 meV an atom lower, which isn't used.", "method": "Plane-wave PAW DFT in our DFT code. rev-vdW-DF2 made the structures and vibrations, from starts that learned potentials proposed, and r²SCAN+rVV10, optB88-vdW and RPBE are single points on those structures. optB88-vdW is close kin to rev-vdW-DF2, so their agreement shows little, and RPBE has no dispersion, so it binds large fragments too weakly. A star marks what is adsorbed. Each fragment is alone in its cell on a clean face, where a film that grows is crowded and rough. Energies are electronic, with no zero-point energy unless they say so. The slab is Co48Si48, with its lowest 48 atoms held, in a cell of 1.17 nm² by 25 Å, with a dipole correction. Its k-mesh is 2×2 shifted for structures and 3×3 for energies, which are extrapolated from a Gaussian smearing of 0.2 eV. Each energy had a search for lower electronic states. rev-vdW-DF2's also tested for a magnet, and the other methods have spin only where it found one. Wavenumbers are with the slab held still, so by the reduced mass the stretch of a bond to one of its atoms is too low, by up to about half where that atom is much the lighter. Reactants and products are each at their lowest found, and apart, from runs that aren't among those timed here. Atoms count as bonded within 1.22 times the sum of their covalent radii plus 0.1 Å, and hollows of different stacking aren't told apart.", "search": "The learned potential PET-MAD began 18 scans and 40 guesses with the bonds half made, and refined the lowest, which it also tried at 24 other places. Another learned potential climbed from 32 copies of the lowest tops. DFT tried 1 of the lowest paths, and a lower one may exist. Moves between sites and conformers are taken to be faster than the step. One calculator jumped between all these structures, which is the likely cause of any warning on its trajectory's energy.", "known_errors": ["Against 15 barriers of small molecules on Ru, Rh, Ir and NiAl, derived from measurements (three are those of functionals that match molecular beams, one of them RPBE), the mean absolute error was 0.41 eV (46% of the mean size) in rev-vdW-DF2, 0.50 (55%) in r²SCAN+rVV10, 0.35 (39%) in optB88-vdW and 0.16 (18%) in RPBE. On average rev-vdW-DF2 put the 7 from the gas 0.56 eV (77%) too low, the 5 splittings on the surface 0.29 eV (31%) too low and the 3 recombinations 0.28 eV (22%) too high. In rev-vdW-DF2, 29 differences between them of over 0.2 eV (0.87 on average) were 58% off, and 86% had the right sign. So rev-vdW-DF2 missed our pass mark (0.2 eV and 25%, with differences under 50% off and 85% right in sign). RPBE met it. Trends between faces are barely tested. No measured case had a halogen, a precursor or a large ligand, or was on Mo or a silicide.", "A random 162 steps were searched again on PET-MAD alone, about three times as hard and from another seed. In rev-vdW-DF2 its top was over 0.1 eV lower (about 14% of a typical barrier) in 24, and that much higher in 11. Only 10 of the lower ones were converged saddles that lead to the products, and those were at most 0.5 eV lower.", "As a test of the program alone, VASP made r²SCAN+rVV10 single points on the same structures for 1099 steps of smaller fragments without spin. Its barriers differed from our DFT code's by a mean 0.004 eV (0.6% of their mean size), and by at most 0.03."], "outcome": "The top is a saddle that was converged on DFT's forces, with a negative curvature along its mode. DFT relaxations from its two sides gave the structures before and after it. Those could stop at 0.05 eV/Å, so either may be a shelf and no true minimum.", "top_above_the_reactants_eV": {"rev-vdW-DF2": 1.16, "r²SCAN+rVV10": 1.17, "optB88-vdW": 1.19, "RPBE": 1.2, "range": "0.04 eV, 3% of their mean size (0.03 eV without RPBE)"}, "reaction_energy_eV": {"rev-vdW-DF2": 0.4, "r²SCAN+rVV10": 0.39, "optB88-vdW": 0.4, "RPBE": 0.43, "range": "0.04 eV, 10% of their mean size (0.01 eV without RPBE)", "signs": "agree"}, "rates": {"about": "By transition-state theory, at kT/h over the highest in free energy of the top and the two sides, with no tunnelling, diffusion or count of equivalent paths. Where two fragments meet, a constant is per site, and is to be multiplied by both coverages. The adsorbate's atoms vibrate harmonically on a rigid slab, with imaginary modes and those under 50 cm⁻¹ raised to that, which understates the entropy of what is loosely bound.", "°C": [200, 300, 400], "forward": {"rev-vdW-DF2_zero_point_change_to_the_top_eV": -0.11, "rev-vdW-DF2_prefactor_over_the_top_at_300_°C_per_s": "6.5e+12", "log10_rate_constant_per_s": {"rev-vdW-DF2": [1.6, 3.6, 5.0], "r²SCAN+rVV10": [1.4, 3.5, 4.9], "optB88-vdW": [1.2, 3.3, 4.8], "RPBE": [1.1, 3.2, 4.7], "range": [0.5, 0.4, 0.3], "range_without_RPBE": [0.4, 0.3, 0.2]}}, "backward": {"rev-vdW-DF2_zero_point_change_to_the_top_eV": -0.03, "rev-vdW-DF2_prefactor_over_the_top_at_300_°C_per_s": "8.6e+12", "log10_rate_constant_per_s": {"rev-vdW-DF2": [5.2, 6.6, 7.6], "r²SCAN+rVV10": [4.9, 6.3, 7.4], "optB88-vdW": [4.7, 6.2, 7.2], "RPBE": [5.1, 6.5, 7.5], "range": [0.5, 0.4, 0.4], "range_without_RPBE": [0.5, 0.4, 0.4]}}}, "in_rev-vdW-DF2": {"apart": {"CH2CHCH2*": "C to 1 Si; C to 1 Co (×2)", "CH2*": "C to 1 Co and 1 Si", "CH2CH*": "C to 1 Co and 1 Si; C to 1 Co"}, "along_the_path": {"before": {"eV_against_the_top_on_the_structures_mesh": -1.08, "parting_C1–C4_Å": 1.5, "bonded": "C to 1 Si; C to 1 Co (×2)"}, "top": {"eV_against_the_top_on_the_structures_mesh": 0.0, "parting_C1–C4_Å": 2.31, "bonded": "C to 1 Co and 1 Si (×2); C to 1 Co"}, "after": {"eV_against_the_top_on_the_structures_mesh": -0.08, "parting_C1–C4_Å": 2.84, "bonded": "C to 1 Co and 1 Si (×2); C to 1 Co"}}, "at_the_top": {"bonds_to_the_slab_Å": {"C1–Co(s)": [1.91], "C1–Si(s)": [2.09], "C4–Si(s)": [1.93], "C4–Co(s)": [2.04], "C6–Co(s)": [2.06]}, "own_bonds_Å": {"C1–H2": 1.1, "C1–H3": 1.1, "C4–H5": 1.1, "C4–C6": 1.41, "C6–H7": 1.09, "C6–H8": 1.09}, "bader_charge_e": -1.1, "bader_charges_e": {"C1": -0.52, "H2": 0.04, "H3": 0.06, "C4": -0.69, "H5": 0.06, "C6": -0.12, "H7": 0.03, "H8": 0.03}, "work_function_eV": {"clean": 4.79, "with_it": 4.47}, "d_band_centre_of_the_bonded_atoms_when_clean_eV": -1.05, "largest_move_of_a_slab_atom_Å": 0.14, "wavenumbers_cm-1": "157i 147 149 243 297 388 503 555 671 683 749 851 863 909 934 1154 1220 1323 1422 2970 3002 3016 3065 3079", "structure_Å": "C1 0.00 0.00 1.68; H2 -0.51 -0.72 2.34; H3 0.47 0.83 2.23; C4 -1.88 1.35 1.62; H5 -2.70 0.80 2.08; C6 -1.59 2.67 2.02; H7 -2.24 3.14 2.77; H8 -0.57 3.05 2.02; Si(s) -1.20 0.48 0.04; Co(s) 0.89 -0.50 0.07; Co(s) -2.20 2.62 0.06"}}, "run_times": ["a search for a fragment's poses with the learned potential PET-MAD (104 atoms): 792 s on 16 vCPUs (AMD EPYC).", "a search for a step's saddles with the learned potential PET-MAD (104 atoms): 576 s on 16 vCPUs (AMD EPYC).", "rev-vdW-DF2 search for a saddle and its ends in our DFT code, with the learned potential PET-MAD choosing the steps (104 atoms): 457 s on 16 vCPUs (AMD EPYC).", "rev-vdW-DF2 relaxation of a slab in our DFT code (96 atoms): 26 s on 16 vCPUs (AMD EPYC).", "rev-vdW-DF2 single point on a slab in our DFT code, with a search for lower electronic states, 3 runs (96 to 104 atoms): 18 to 811 s each on 16 vCPUs (AMD EPYC).", "r²SCAN+rVV10 single point on a slab in our DFT code, with a search for lower electronic states, 2 runs (96 to 104 atoms): 173 to 257 s each on 16 vCPUs (AMD EPYC).", "optB88-vdW single point on a slab in our DFT code, with a search for lower electronic states, 2 runs (96 to 104 atoms): 42 to 80 s each on 16 vCPUs (AMD EPYC).", "RPBE single point on a slab in our DFT code, with a search for lower electronic states, 2 runs (96 to 104 atoms): 36 to 56 s each on 16 vCPUs (AMD EPYC).", "searches for saddles and their ends with a learned potential, and not DFT (104 atoms): 20 s on one shared H100.", "rev-vdW-DF2 force constants of an adsorbate by finite differences in our DFT code, 2 runs (104 atoms): 532 to 603 s each on 16 vCPUs (AMD EPYC, Intel Xeon)."]}